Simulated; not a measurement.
{"formula": "BaTa2F12", "space_group": "P1", "property": "band gap under pressure", "method": {"name": "r²SCAN, from cells of slightly less and more volume with the shape and atoms relaxed, at 0 K", "program": "dft", "known_error": "In our tests of r²SCAN on nine mostly stiff crystals without moments, the gap's dE/d ln V was on average 1.0 eV from the measured one and its dE/dP 7 meV per GPa, though a soft crystal's error per GPa can be many times that."}, "notes": ["The slopes leave out spin–orbit coupling, which can change them.", "The remaining notes are on the crystal's structure and ground state.", "The gap of a halide in r²SCAN is typically 25 to 35% too narrow, by our tests.", "With spin–orbit coupling a gap in r²SCAN is usually too narrow, so it needn't be nearer the real one than the gap without."], "caution": "Some of these results are doubtful; see the notes after them.", "structure": {"cell": {"a": 5.709, "b": 5.693, "c": 8.737, "alpha": 79, "beta": 85.67, "gamma": 62.99}, "sites": [["Ba", "1a", 0, 0, 0], ["Ta", "1a", 0.36, 0.2672, 0.2193], ["Ta", "1a", 0.3335, 0.4611, 0.6353], ["F", "1a", 0.0033, 0.7026, 0.552], ["F", "1a", 0.1276, 0.1259, 0.3004], ["F", "1a", 0.2295, 0.622, 0.2594], ["F", "1a", 0.1741, 0.2533, 0.7581], ["F", "1a", 0.4461, 1.0127, 0.0739], ["F", "1a", 0.2744, 0.6879, 0.7814], ["F", "1a", 0.3807, 0.239, 0.4725], ["F", "1a", 0.5485, 0.4077, 0.0588], ["F", "1a", 0.5295, 0.6024, 0.5055], ["F", "1a", 0.7087, 0.0223, 0.2817], ["F", "1a", 0.651, 0.1984, 0.7484], ["F", "1a", 1.0733, 0.4689, 0.0595]], "relaxed_in": "r²SCAN", "starting_structure": "a calculated one from the Open Quantum Materials Database"}, "values": {"gap_slope_with_pressure_meV_per_GPa": -20.2, "gap_slope_with_log_volume_eV": 0.35, "least_direct_gap_slope_with_log_volume_eV": 0.35, "hydrostatic_bulk_modulus_GPa": 17.4}, "ground_state": {"method": "r²SCAN", "program": "dft", "energy_above_hull_meV_per_atom": 25, "band_gap_eV": 6.42, "band_gap_with_spin_orbit_eV": 6.31, "magnetic_order": "none"}, "notes_on_the_results": {"notes": ["With 2% less and more volume (steps of 0.02 in ln V), and the shape and atoms relaxed, the pressure changes by +0.36 and −0.33 GPa, which is a bulk modulus of 17.4 GPa. Each 1% of volume changes a by 0.45%, b by 0.38% and c by 0.10%, and the angles too.", "The r²SCAN gap changes by −6 meV when squeezed and by +8 meV when stretched, so dE/d ln V is 0.35 eV and dE/dP is −20.2 meV per GPa.", "The gap stays direct, so the least direct gap has nearly the same slope.", "A slope of under 1 eV in the volume is within the method's error, so even its sign is unsure.", "The remaining notes are on the crystal's structure and ground state.", "The crystal's relaxation moved far from the starting structure."]}, "run_times": {"this_property": ["r²SCAN relaxation in a fixed cell, 11 runs (15 atoms, 168 k-points): from 18 s (3 steps) to 79 s (5 steps) on 16 vCPUs, summing to 8.4 min.", "r²SCAN single point with band energies, 3 runs (15 atoms, 40 k-points, bands at 94 k-points): 9 to 16 s each on 16 vCPUs, summing to 35 s.", "Together these used 2.4 vCPU-hours."]}}